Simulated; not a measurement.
{"formula": "Sr2CoMoO6", "space_group": "P2_1/c", "property": "relaxed structure and formation energy", "method": {"name": "r²SCAN+U (U = 2.3 eV on Co and 2.7 eV on Mo)", "program": "dft", "known_error": "On oxides and halides with a U in our tests, it missed measured formation enthalpies by 0.03 eV per atom and volumes by 1% on average. Its competing phases and elements may have used any of our builds. Put on one zero, their energies agreed within 0.13 meV per atom in nine of ten, but about one magnetic run in fifty ended in another state."}, "notes": ["A learned potential took the relaxation's first steps, and DFT finished it. No distortion of lower symmetry was looked for, except any that an order of spins or orbitals brings, so the crystal may be unstable against one.", "The hull is built from a list of measured and predicted phases of these elements, in the same method. Most of those were relaxed by a learned potential and then loosely by DFT, which in a few left the potential's cell as it was.", "The energies of the metals with a U, and of O₂, F₂ and Cl₂, each have a shift that is fitted to measured formation enthalpies.", "A label such as O1 counts that element's sites, in the structure's order.", "The formation energy is relative to fcc Sr (ferromagnetic in r²SCAN, unlike the real metal; the moments lower that metal by about 8 meV per Sr atom), Co's fitted energy, Mo's fitted energy and O₂'s fitted energy.", "Its gap is called direct or indirect in the zone of the magnetic cell, which is twice as large as the crystal's primitive cell and folds its bands.", "In our tests on oxides, the gap in r²SCAN with a U missed measured ones by 0.5 eV on average, and was about as often too wide as too narrow.", "r²SCAN+U can choose the wrong magnetic order, or give one to a crystal that really has none."], "caution": "Some of these results are doubtful; see the notes after them.", "values": {"formation_energy_eV_per_atom": -2.501, "energy_above_hull_meV_per_atom": 0, "band_gap_eV": 1.95, "gap_is_direct": true, "least_direct_gap_eV": 1.95, "density_g_per_cm3": 5.71, "volume_Å3_per_atom": 12.4, "magnetic_order": "antiferromagnetic", "kind_of_order_is_decided_in_this_method": true, "net_moment_μB_per_formula_unit": 0.0, "dimensions_of_bonding": 3, "is_polar": false, "nearest_neighbours_Å": {"Mo–O": 1.92, "Co–O": 2.08, "Sr–O": 2.54}, "neighbours": {"Sr": "12 O at 2.54 to 3.15 Å [distorted SrO₁₂ cuboctahedron]", "Co": "6 O (4 at 2.08 and 2 at 2.09 Å) [CoO₆ octahedron]", "Mo": "6 O at 1.92 Å [MoO₆ octahedron]", "O1": "1 Mo at 1.92 Å, 1 Co at 2.08 Å (Mo–O–Co 165°) and 4 Sr at 2.57 to 3.13 Å", "O2": "1 Mo at 1.92 Å, 1 Co at 2.09 Å (Mo–O–Co 163°) and 4 Sr (3 at 2.56 to 2.79 and 1 at 3.15 Å)", "O3": "1 Mo at 1.92 Å, 1 Co at 2.08 Å (Mo–O–Co 163°) and 4 Sr at 2.54 to 3.08 Å"}, "shortest_distances_of_other_pairs_Å": {"Sr–Co": 3.34, "Sr–Mo": 3.34, "Sr–Sr": 3.94, "Co–Mo": 3.95}, "lowest_mixture_of_other_formulas": [{"formula": "Sr3MoO6", "space_group": "P1", "share_of_atoms": 0.5, "formation_energy_eV_per_atom": -2.848, "structure_is_by_analogy": true}, {"formula": "SrMoO4", "space_group": "I4_1/a", "share_of_atoms": 0.3, "formation_energy_eV_per_atom": -2.678, "structure_is_from": "the Materials Project"}, {"formula": "CoO", "space_group": "P6_3mc", "share_of_atoms": 0.2, "formation_energy_eV_per_atom": -1.233, "structure_is_from": "the Materials Project"}], "energy_above_that_mixture_meV_per_atom": -27}, "measured": ["Measured on Sr2CoMoO6 (I4/m): formation enthalpy -2423 kJ/mol (powder, 298.15 K, drop solution calorimetry).", "Measured on Sr2CoMoO6 (I4/m): formation enthalpy -2423 kJ/mol, or -2.511 eV/atom (powder, 298.15 K, drop solution calorimetry)."], "structure": {"cell": {"a": 5.606, "b": 5.596, "c": 9.7, "beta": 125.42}, "sites": [["Sr", "4e", 0.247, 0.0193, 0.7499], ["Co", "2a", 0, 0, 0], ["Mo", "2d", 0.5, 0, 0.5], ["O", "4e", 0.2125, 0.2175, 0.4742], ["O", "4e", 0.2574, 0.7367, 0.4725], ["O", "4e", 0.3115, 0.007, 0.2604]], "relaxed_in": "r²SCAN+U (U = 2.3 eV on Co and 2.7 eV on Mo)", "before_relaxation": {"source": "a calculated one from the Alexandria database", "space_group": "P2_1/c", "cell": {"a": 5.671, "b": 5.662, "c": 9.792, "beta": 125.26}, "sites": [["Sr", "4e", 0.2441, 0.0229, 0.7487], ["Co", "2a", 0, 0, 0], ["Mo", "2d", 0.5, 0, 0.5], ["O", "4e", 0.2055, 0.2142, 0.4717], ["O", "4e", 0.2579, 0.7326, 0.4706], ["O", "4e", 0.3148, 0.0084, 0.2592]]}}, "notes_on_the_results": {"notes": ["Through its 12 O, Sr shares faces with 6 Sr, 4 Co and 4 Mo, and corners with 12 Sr. Through its 6 O, Co shares faces with 8 Sr, and corners with 6 Mo. Through its 6 O, Mo shares faces with 8 Sr, and corners with 6 Co.", "The CoO in the mixture lies 4 meV per atom below its usual form, which is in space group Fm-3m (COD 1533087).", "Another structure of this formula, one from the Materials Project in space group I4/m, lies 1 meV per atom above the crystal, which counts as a tie, and has nearly the same volume.", "Occupations of the d shells' natural orbitals, out of 1 for each spin, with U = 2.3 eV on Co and 2.7 eV on Mo: Co, majority 1.00, 0.99 × 4 and minority 0.98 × 2, 0.13, 0.12, 0.05; Mo, 0.42 × 2, 0.39 × 2, 0.38 in both spins.", "The electrons with a U may settle in several states, and this is the lowest that a search found in this cell."]}, "run_times": {"relaxation_and_ground_state": ["The learned potential PET-OMat, first guess at the structure, which DFT may not use (20 atoms): 10 s on 4 vCPUs (Intel Xeon).", "r²SCAN+U single point, 6 runs (20 atoms): from 12 s (36 k-points, light settings) to 28 s (36 k-points, spin-polarised) on 4 vCPUs (AMD EPYC), summing to 2.2 min.", "r²SCAN+U single point, 12 runs (spin-polarised): from 8 s (20 atoms, 36 k-points, light settings) to 29 s (40 atoms, 80 k-points) on 16 vCPUs, summing to 3.6 min.", "r²SCAN+U search for the lowest filling of the orbitals, 2 runs (spin-polarised, light settings): 53 s (40 atoms, 9 k-points) and 5.0 min (20 atoms, 12 k-points) on 4 vCPUs (AMD EPYC).", "r²SCAN+U relaxation (20 atoms, 36 k-points, spin-polarised, 6 steps): 17 s on 16 vCPUs (AMD EPYC).", "r²SCAN+U single point with band energies, 2 runs (40 atoms, 80 k-points, spin-polarised): 50 s (bands at 20 k-points) and 80 s (bands at 72 k-points) on 16 vCPUs (AMD EPYC).", "Together these used 2.2 vCPU-hours."]}}